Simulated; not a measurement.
{"title": "Selective deposition: a molecule's loss from a full layer of aniline on dried amorphous SiO₂, with strained, exposed Si and 1.4 free OH per nm², by H₂ [hydrogen]", "notation": "A star marks what is bound to the surface. Where an atom or a bond is called the face's, it may be the layer's.", "scope": "Only a few sorts of loss were searched, and “the by-product” is whatever leaves the layer. No other isomer of what leaves was searched.", "series": [{"series": "Selective deposition: a molecule's loss from a layer of aniline on each surface, by H₂ [hydrogen]", "what_changes": "the surface"}, {"series": "Selective deposition: a molecule's loss from a layer of each inhibitor on dried amorphous SiO₂, with strained, exposed Si and 1.4 free OH per nm², by H₂ [hydrogen]", "what_changes": "the inhibitor"}, {"series": "Selective deposition: a molecule's loss from a layer of aniline on dried amorphous SiO₂, with strained, exposed Si and 1.4 free OH per nm², by each co-reactant", "what_changes": "the co-reactant"}], "method": {"slab": "The slab was cut from a glass that the learned potential PET-MAD-S 1.6 quenched from the melt, and that r²SCAN+rVV10 relaxed to zero stress. Its lower part is held, and the cut bonds there are capped with H or OH. That potential chose which silanols to condense, and annealed the top, and r²SCAN+rVV10 then chose among several forms. It carries a layer of C₆H₆N and H from aniline, held by N–Si bonds, in which each molecule has opened one of the face's own bonds (aniline → C₆H₆N* + H*), with 2 in the cell, or 1.4 per nm². Learned potentials proposed that packing, and it's full by our own criterion. For each sort of loss up to three molecules were tried, from the half that the potential finds better held (or the nearest pairs, for a disulfide), and the easiest is given. A weaker one may go sooner, and the last ones later. For this record DFT relaxed all but the 34 held atoms of the slab's 123 (Si₂₉C₁₂H₂₂N₂O₅₈), in a periodic cell of 12.05 by 12.04 Å at 91° (1.45 nm²) that is 27.5 Å high.", "dft": "Plane-wave PAW DFT, with a cutoff of 540 eV (around which the plane waves fade out), the Γ point alone, Gaussian smearing of 0.01 eV and a dipole correction. Each gas is one molecule in a box, at the same cutoff. Structures were converged on r²SCAN+rVV10's own forces, to 0.03 eV/Å unless a doubt says otherwise, by our optimiser, in which a learned potential only chooses the next point. Each energy is then a single point with a search for lower electronic states, magnetic ones included. The values in HSE06-D3(BJ), optB88-vdW, rev-vdW-DF2 and ωB97M-V are such single points on r²SCAN+rVV10's structures, and not those methods' own minima or saddles.", "search_for_poses": "The bound state is the lowest unreacted one that the searches for reactions met, so only places near the reacting sites were tried.", "search_for_reactions": "The sorts of reaction were chosen by rule, from the molecule's groups and the face's sites. Each was searched with the potential PET-MAD (PET-MAD-S 1.6, learned from r²SCAN without spin), with D3(BJ) added, from many docked starts at a few sites of each kind, by climbing from half-made bonds and by driving them. DFT followed the likeliest paths of the likeliest sorts, going by their tops and by how firmly their products are held. A product is its own path's, and a lower one may lie at another site. A saddle has a negative curvature in DFT, and was followed down on both sides. No barrier was searched for between the gas, the bound state and a path's own start. A lower path, or another reaction altogether, may exist.", "warnings": "The optimiser's points go through the program's interface for dynamics, which can warn of a trajectory's energy whenever the search jumps to an unrelated structure. A real change of electronic state at a given structure shows against its single point, and is then listed as a doubt.", "states": "All of these are r²SCAN+rVV10's, unless a key names another method. An atom's number is its place in the cell, and a bonded neighbour is any atom within about 1.3 times the sum of the covalent radii, which at a saddle can be a mere contact. Energies count from the surface before the step, with any arriving gas far away. An imaginary wavenumber is from DFT's curvature along a direction that the optimiser's model gave, so its size is a lower limit. A slab's gap and edges are those of the whole thin slab at its k-points, surface states and underside included, so they aren't the material's own. Where a molecule has no bound empty level, its LUMO is a state of its box. The dipole is the whole cell's, and is positive where its positive end is on top. Lists of vibrations hold the other atoms still, and so can give a smaller imaginary one. Positions are those of the molecule and the atoms that hold it, with the vacuum along +z."}, "known_errors": ["This method's transition states missed our check against measurements: r²SCAN+rVV10 put 18 of 19, mostly of small molecules on silicon and metals, lower against the gas than experiments do, and was off by 0.38 eV on average (76% of their mean size, or 3.7 decades in a rate at 250 °C), and rev-vdW-DF2 by 0.30 eV (59%). A second check judged r²SCAN+rVV10's mean errors by pass marks that we fixed beforehand. Its measurements are mostly of small molecules, and its desorptions mostly of weakly bound ones, near 200 K. The 55 free-energy barriers to desorption from metals were 22% off, mostly too high, which passes, but is no better than guessing one value for all (rev-vdW-DF2 was 30% off, mostly too low, and misses). Without Au and Ag r²SCAN+rVV10's error is 32%, which would miss. The 31 on bare oxides and graphite were 18% off, which passes (rev-vdW-DF2 was 29% off, and misses). The 20 prefactors of desorption were 1.5 decades off, mostly too high, which only just passes, but is no better than guessing one value for all. The 16 free-energy barriers to a first reaction on metals were 26% off, mostly too low, which misses (rev-vdW-DF2 was 26% off, mostly too low, and misses). The 14 free-energy barriers to a layer's decomposition on metals were 51% off, mostly too high, which misses, and is no better than guessing one value for all (rev-vdW-DF2 was 50% off, and misses). The worst was four times too high, in a perfect layer that left its fragments no free site, and 3 more layers gave no value. The 10 chances that a precursor reacts at a collision were 4.2 decades off, too high in 8, which misses, and is no better than guessing one value for all (rev-vdW-DF2 was 4.0 decades off, too high in 8, and misses). About half of those references are our estimates from the dose that saturates a face, whereas the calculation is for its best site. The 12 chances that H₂ or CH₄ reacts at a collision with a metal were 1.6 decades off, too high in 12, which passes (rev-vdW-DF2 was 1.0 decades off, too high in 10, and passes). The 43 full layers' densities were 27% off, which misses. On metals the outcome was right for 42 of 43 molecules that react on heating, and 18 of 27 that leave whole, which misses. Another 5 of its slowest cases hadn't ended. No rate was checked for a precursor of Mo, Ru or Hf, on a native oxide, or for any precursor on a layer.", "Outside the rates, energies are electronic ones, extrapolated to no smearing, with no zero-point, thermal or entropy terms and no spin–orbit coupling. They hold for this slab and coverage, and the slab's size wasn't varied for this case.", "The layer is one small, perfect patch, and its neighbours' rearranging adds noise to every energy. A molecule beside a gap, a step or an earlier loss may go much sooner. One that has made further bonds to the face or to its neighbours, which this layer leaves out, may go much later.", "These are calculated steps on ideal slabs, and no forecast of whether or where a film grows, even where the methods agree. A rule that we built on such steps called 22 of 50 published cases of selective deposition rightly (44%), where always saying “no selectivity” gets 25.", "The dried SiO₂ slab isn't in its lowest form. The values here count from the slab as it was prepared, unless they say otherwise."], "doubts": ["This is one patch of 1.5 nm² of one glass, whose sites differ from each other and from other patches'. It has strained small rings, and hollows about 5 Å deep. Its two silanols are a vicinal pair, with no hydrogen bond. One top Si is strongly flattened, and may be unusually reactive."], "binding": {"value": {"quantity": "adsorption energy, which is negative where it binds. With its sign turned it's the barrier to desorption, if none lies in the way of adsorption", "eV": {"r²SCAN+rVV10": -0.07, "HSE06-D3(BJ)": -0.09, "optB88-vdW": -0.1, "rev-vdW-DF2": -0.07, "ωB97M-V": -0.08}, "agreement": "The slab's 5 methods with dispersion agree on the sign, and span 0.03 eV, about a value near zero."}, "held_by": "no bond or hydrogen bond, going by distances", "shortest_distances_Å": {"its H to the face's O": 2.62}, "states": {"the surface alone": {"bonded_neighbours_Å": {"O93": "H123 0.99, Si74 1.60", "H123": "O93 0.99"}, "bader_charges_e": {"O93": -1.5, "H123": 0.64}, "gap_eV": {"r²SCAN+rVV10": 4.04, "HSE06-D3(BJ)": 4.71}, "band_edges_from_the_vacuum_eV": {"r²SCAN+rVV10": {"highest_filled": -5.55, "lowest_empty": -1.51}, "HSE06-D3(BJ)": {"highest_filled": -5.99, "lowest_empty": -1.28}}, "dipole_e_Å": -0.2}, "the free molecule": {"bonded_neighbours_Å": {"H124": "H125 0.74"}, "bader_charges_e": {"H124": 0.0}, "homo_lumo_gap_eV": {"r²SCAN+rVV10": 10.91, "HSE06-D3(BJ)": 11.49}}, "the bound molecule": {"bonded_neighbours_Å": {"O93": "H123 0.99, Si74 1.59", "H123": "O93 0.99", "H124": "H125 0.74"}, "bader_charges_e": {"O93": -1.5, "H123": 0.64, "H124": 0.0, "sum over the atoms from the gas": 0.0}, "gap_eV": {"r²SCAN+rVV10": 3.98, "HSE06-D3(BJ)": 4.65}, "dipole_e_Å": -0.2}}, "vibrations": {"method": "r²SCAN+rVV10, harmonic, with imaginary wavenumbers written as negative", "moving_atoms": "H2", "zero_point_energy_less_the_reactants_eV": 0.06, "wavenumbers_per_cm": [4378, 336, 236, 195, 142, 117]}, "positions_Å": "Si74 7.34 1.96 14.82; O93 7.45 2.94 16.07; H123 7.48 3.92 15.92; H124 9.54 3.76 17.41; H125 10.17 4.13 17.56"}, "reactions": [{"sort": "the group's replacement by the co-reactant", "equation": "C₆H₆N* + H₂ → aniline + H*", "reacting_bonds": {"where_the_path's_search_began": "at a Si atom bonded to one N and three O, for the first molecule that was tried", "bonds_to_form": ["H125–N110", "H124–Si72"], "bonds_to_break": ["H124–H125", "N110–Si72"]}, "outcome": "One saddle was found on the path. The product has a lower form, which a learned potential found and DFT relaxed, and the way to it wasn't calculated.", "doubts": ["Some of these results are doubtful; see the notes after them."], "values": [{"quantity": "barrier, from the bound molecule to the highest saddle", "eV": {"r²SCAN+rVV10": 2.35, "HSE06-D3(BJ)": 2.31, "optB88-vdW": 2.4, "rev-vdW-DF2": 2.32, "ωB97M-V": 2.46}, "agreement": "The slab's 5 methods with dispersion span 0.15 eV, or 6% of r²SCAN+rVV10's value."}, {"quantity": "energy of the highest saddle, from the reactants apart", "eV": {"r²SCAN+rVV10": 2.28, "HSE06-D3(BJ)": 2.23, "optB88-vdW": 2.3, "rev-vdW-DF2": 2.25, "ωB97M-V": 2.38}, "agreement": "The slab's 5 methods with dispersion agree on the sign, and span 0.15 eV, or 7% of r²SCAN+rVV10's value."}, {"quantity": "reaction energy with all the products on the surface, from the reactants apart", "eV": {"r²SCAN+rVV10": 0.61, "HSE06-D3(BJ)": 0.5, "optB88-vdW": 0.58, "rev-vdW-DF2": 0.55, "ωB97M-V": 0.58}, "agreement": "The slab's 5 methods with dispersion agree on the sign, and span 0.11 eV, or 18% of r²SCAN+rVV10's value."}, {"quantity": "reaction energy with the by-product in the gas, from the reactants apart", "eV": {"r²SCAN+rVV10": 1.2, "HSE06-D3(BJ)": 1.15, "optB88-vdW": 1.27, "rev-vdW-DF2": 1.06, "ωB97M-V": 1.19}, "agreement": "The slab's 5 methods with dispersion agree on the sign, and span 0.21 eV, or 17% of r²SCAN+rVV10's value."}, {"quantity": "the same, with the product in its settled form", "eV": {"r²SCAN+rVV10": 0.95, "HSE06-D3(BJ)": 0.94, "optB88-vdW": 1.07, "rev-vdW-DF2": 0.87, "ωB97M-V": 0.94}, "agreement": "The slab's 5 methods with dispersion agree on the sign, and span 0.20 eV, or 21% of r²SCAN+rVV10's value."}, {"quantity": "desorption energy of the by-product, which includes the surface's relaxation afterwards, with no barrier searched for", "eV": {"r²SCAN+rVV10": 0.58, "HSE06-D3(BJ)": 0.65, "optB88-vdW": 0.69, "rev-vdW-DF2": 0.51, "ωB97M-V": 0.61}, "agreement": "The slab's 5 methods with dispersion agree on the sign, and span 0.18 eV, or 31% of r²SCAN+rVV10's value."}], "states": [{"state": "the path's start", "is": "a minimum", "energy_eV": 0.35, "lengths_Å": {"H125–N110": 2.68, "H124–Si72": 3.2, "H124–H125": 0.74, "N110–Si72": 1.69}}, {"state": "the saddle", "is": "a saddle", "energy_eV": 2.28, "lengths_Å": {"H125–N110": 1.24, "H124–Si72": 1.84, "H124–H125": 1.12, "N110–Si72": 1.84}, "angles_deg": {"H124–H125–N110": 136, "Si72–N110–H125": 74, "H125–H124–Si72": 76, "N110–Si72–H124": 73}, "imaginary_wavenumber_per_cm": 1378, "bonded_neighbours_Å": {"Si72": "O70 1.62, O60 1.65, O91 1.68, H124 1.84, N110 1.84", "N110": "H117 1.02, H125 1.24, C111 1.42, Si72 1.84", "H124": "Si72 1.84", "H125": "N110 1.24"}, "bader_charges_e": {"Si72": 3.28, "N110": -1.44, "H124": -0.56, "H125": 0.41}, "gap_eV": {"r²SCAN+rVV10": 3.89, "HSE06-D3(BJ)": 4.69}, "dipole_e_Å": 0.01}, {"state": "the path's end", "is": "a minimum", "energy_eV": 0.61, "lengths_Å": {"H125–N110": 1.01, "H124–Si72": 1.46, "H124–H125": 2.23, "N110–Si72": 3.53}, "bonded_neighbours_Å": {"Si72": "H124 1.46, O70 1.62, O91 1.63, O60 1.63", "N110": "H117 1.01, H125 1.01, C111 1.38", "H124": "Si72 1.46", "H125": "N110 1.01"}, "bader_charges_e": {"Si72": 3.22, "N110": -1.2, "H124": -0.7, "H125": 0.43}, "gap_eV": {"r²SCAN+rVV10": 3.8, "HSE06-D3(BJ)": 4.47}, "dipole_e_Å": 0.05}, {"state": "the surface after the step", "is": "a minimum", "lengths_Å": {"H124–Si72": 1.46}, "bonded_neighbours_Å": {"Si72": "H124 1.46, O70 1.61, O60 1.63, O91 1.65", "H124": "Si72 1.46"}, "bader_charges_e": {"Si72": 3.22, "H124": -0.69}, "gap_eV": {"r²SCAN+rVV10": 4.09, "HSE06-D3(BJ)": 4.75}, "band_edges_from_the_vacuum_eV": {"r²SCAN+rVV10": {"highest_filled": -5.53, "lowest_empty": -1.44}, "HSE06-D3(BJ)": {"highest_filled": -5.99, "lowest_empty": -1.24}}, "dipole_e_Å": -0.13}, {"state": "the leaving gas", "is": "a molecule of C₆H₇N", "lengths_Å": {"H125–N110": 1.01}, "bonded_neighbours_Å": {"N110": "H117 1.01, H125 1.01, C111 1.39", "H125": "N110 1.01"}, "bader_charges_e": {"N110": -1.15, "H125": 0.39}, "homo_lumo_gap_eV": {"r²SCAN+rVV10": 4.29, "HSE06-D3(BJ)": 5.05}}, {"state": "the settled product", "bonded_neighbours_Å": {"Si72": "H124 1.47, O60 1.61, O70 1.63, O91 1.63", "H124": "Si72 1.47"}, "bader_charges_e": {"Si72": 3.24, "H124": -0.71}, "gap_eV": {"r²SCAN+rVV10": 4.04, "HSE06-D3(BJ)": 4.7}, "dipole_e_Å": -0.44}], "vibrations_at_its_top": {"method": "r²SCAN+rVV10, harmonic, with imaginary wavenumbers written as negative", "moving_atoms": "C6H8NSi", "zero_point_energy_less_the_reactants_eV": 0.1, "wavenumbers_per_cm": [3477, 3198, 3183, 3178, 3169, 3149, 1798, 1637, 1628, 1570, 1540, 1518, 1496, 1376, 1372, 1230, 1227, 1205, 1191, 1107, 1051, 1026, 1020, 991, 928, 908, 872, 848, 840, 787, 722, 715, 695, 643, 631, 565, 546, 494, 437, 418, 325, 197, 140, 99, 86, 42, 33, -1368]}, "positions_Å": {"the saddle": "O60 7.98 6.03 13.15; O70 9.86 6.98 15.10; Si72 8.38 6.46 14.69; O91 7.62 7.95 14.82; N110 7.49 5.66 16.09; C111 6.07 5.54 16.18; C112 5.43 5.68 17.42; C113 4.06 5.49 17.51; C114 3.32 5.16 16.38; C115 3.96 5.02 15.16; C116 5.33 5.21 15.05; H117 7.90 5.96 16.96; H118 6.01 5.94 18.30; H119 3.57 5.61 18.47; H120 2.25 5.00 16.46; H121 3.40 4.74 14.28; H122 5.83 5.07 14.10; H124 9.04 4.75 14.83; H125 8.23 4.78 15.60", "the surface after the step": "O60 7.96 6.02 13.12; O70 9.74 6.81 14.94; Si72 8.22 6.30 14.71; O91 7.31 7.56 15.25; H124 7.95 5.07 15.45"}, "notes_on_the_results": {"doubts": ["The path's start lies 0.42 eV above the adsorbed complex. No path up to it was converged, so a higher saddle may lie there.", "Another proposed path, which might be lower, came to nothing in DFT. It reacted in another way first."]}}], "rates": {"about": "Rates are by transition-state theory, from each named method's energies on r²SCAN+rVV10's structures, with a value for each temperature. The spread is the range of the methods' logarithms. rev-vdW-DF2 and optB88-vdW are close kin, so their agreement shows little. Gases are ideal, with their translation, rigid rotation, symmetry number and spin. Calculated vibrations are r²SCAN+rVV10's harmonic ones, of the whole molecule and of the surface's light atoms that it engages. A small imaginary one counts as real, and any under 50 cm⁻¹ is raised to that. Every site is taken to cover 0.2 nm², to match the calculated one, to ignore its neighbours and to trap each molecule that strikes it while it's empty. Desorption follows from that by detailed balance. “At once” marks a constant over kT/h, about 10¹³ s⁻¹, where this theory fails and no spread is given. A reaction's rate is how fast an unreacted site is converted for good, if that were its only reaction. A layer's group that leaves as a molecule counts as lost only once it's in the gas. The rate includes the wait for a molecule, so it can't exceed the collisions, and methods that all reach that limit may still differ on the barrier. Tunnelling, other conformers and a weakly bound molecule's free gliding are left out, so the spread isn't the whole error. These are single steps on an ideal face, and not rates of growth.", "celsius": [150, 250, 350, 450], "gas_pressure_Pa": 10, "log10_collisions_with_a_site_per_second": [5.3, 5.2, 5.2, 5.1], "the_whole_molecule": {"vibrations": "calculated", "entropy_of_adsorption_J_per_mol_K_at_250_C_and_1_bar": -78, "desorption": {"log10_rate_constant_per_second": {"r²SCAN+rVV10": ["at once", "at once", "at once", "at once"], "rev-vdW-DF2": ["at once", "at once", "at once", 13.2], "optB88-vdW": ["at once", 13.0, 13.0, 13.0], "HSE06-D3(BJ)": ["at once", "at once", "at once", 13.1], "ωB97M-V": ["at once", "at once", "at once", 13.1]}}, "log10_share_of_sites_taken_if_it_did_not_react": {"r²SCAN+rVV10": [-8.1, -8.1, -8.1, -8.0], "rev-vdW-DF2": [-8.0, -8.1, -8.1, -8.0], "optB88-vdW": [-7.8, -7.8, -7.9, -7.9], "HSE06-D3(BJ)": [-7.9, -7.9, -7.9, -7.9], "ωB97M-V": [-7.9, -8.0, -8.0, -8.0], "spread": [0.3, 0.3, 0.2, 0.1]}}, "reactions": [{"equation": "C₆H₆N* + H₂ → aniline + H*", "vibrations": "calculated", "over_its_transition_state_from_the_bound_molecule": {"log10_prefactor_per_second_at_250_C": 10.8, "arrhenius_activation_energy_eV_at_250_C": {"r²SCAN+rVV10": 2.31, "rev-vdW-DF2": 2.29, "optB88-vdW": 2.36, "HSE06-D3(BJ)": 2.28, "ωB97M-V": 2.43}, "log10_rate_constant_per_second": {"r²SCAN+rVV10": [-16.7, -11.5, -7.9, -5.3], "rev-vdW-DF2": [-16.4, -11.2, -7.7, -5.1], "optB88-vdW": [-17.3, -11.9, -8.3, -5.7], "HSE06-D3(BJ)": [-16.3, -11.1, -7.6, -5.1], "ωB97M-V": [-18.1, -12.6, -8.8, -6.1], "spread": [1.8, 1.5, 1.2, 1.0]}}, "log10_reverse_rate_constant_per_second": {"r²SCAN+rVV10": [-6.8, -3.4, -1.1, 0.6], "rev-vdW-DF2": [-7.2, -3.7, -1.3, 0.4], "optB88-vdW": [-7.5, -4.0, -1.6, 0.2], "HSE06-D3(BJ)": [-7.6, -4.0, -1.6, 0.1], "ωB97M-V": [-8.5, -4.8, -2.2, -0.4], "spread": [1.7, 1.4, 1.1, 1.0]}, "desorption_of_its_by_product": {"log10_prefactor_per_second_at_250_C": 16.0, "arrhenius_activation_energy_eV_at_250_C": {"r²SCAN+rVV10": 0.45, "rev-vdW-DF2": 0.37, "optB88-vdW": 0.56, "HSE06-D3(BJ)": 0.52, "ωB97M-V": 0.47}, "log10_rate_constant_per_second": {"r²SCAN+rVV10": [10.6, 11.7, 12.3, 12.8], "rev-vdW-DF2": [11.5, 12.4, 12.9, "at once"], "optB88-vdW": [9.3, 10.6, 11.4, 12.0], "HSE06-D3(BJ)": [9.8, 11.0, 11.8, 12.3], "ωB97M-V": [10.3, 11.4, 12.1, 12.6], "spread": [2.2, 1.8, 1.5, null]}}, "log10_chance_that_a_colliding_molecule_reacts_before_it_leaves": {"r²SCAN+rVV10": [-30.1, -24.7, -21.1, -18.5], "rev-vdW-DF2": [-29.7, -24.5, -20.9, -18.3], "optB88-vdW": [-30.3, -25.0, -21.3, -18.7], "HSE06-D3(BJ)": [-29.5, -24.3, -20.7, -18.2], "ωB97M-V": [-31.3, -25.8, -22.0, -19.2], "spread": [1.8, 1.5, 1.3, 1.0]}, "log10_rate_per_site_per_second": {"r²SCAN+rVV10": [-24.8, -19.5, -16.0, -13.4], "rev-vdW-DF2": [-24.4, -19.2, -15.7, -13.2], "optB88-vdW": [-25.1, -19.7, -16.1, -13.5], "HSE06-D3(BJ)": [-24.2, -19.0, -15.5, -13.0], "ωB97M-V": [-26.1, -20.6, -16.8, -14.1], "spread": [1.9, 1.6, 1.3, 1.1]}}]}, "run_times": ["r²SCAN+rVV10 relaxation, with the learned potential PET-MAD choosing the steps, 7 runs (111 to 125 atoms): 87 to 159 s each on 16 vCPUs (Intel Xeon).", "r²SCAN+rVV10 single point, with a search for lower electronic states, 10 runs (111 to 125 atoms): 85 to 248 s each on 16 vCPUs (AMD EPYC, Intel Xeon).", "r²SCAN+rVV10 relaxation of a molecule in the DFT code, with the learned potential PET-MAD choosing the steps, 2 runs (2 to 14 atoms): 13 to 28 s each on 8 vCPUs (AMD EPYC).", "r²SCAN+rVV10 single point of a molecule in the DFT code, with a search for lower electronic states, 2 runs (2 to 14 atoms): 18 to 40 s each on 8 vCPUs (AMD EPYC).", "search for the step's paths with the learned potential PET-MAD and D3(BJ) (125 atoms): 4,345 s on 32 vCPUs (AMD EPYC).", "r²SCAN+rVV10 search for saddles and their ends in the DFT code, with the learned potential PET-MAD choosing the steps (125 atoms): 1,990 s on 16 vCPUs (AMD EPYC).", "anneals by molecular dynamics, and relaxations with a learned potential, and not DFT (111 atoms): 66 s on one shared H100.", "rev-vdW-DF2 single point, with a search for lower electronic states, 2 runs (111 to 123 atoms): 96 to 117 s each on 16 vCPUs (Intel Xeon).", "optB88-vdW single point, with a search for lower electronic states, 2 runs (111 to 123 atoms): 50 to 86 s each on 16 vCPUs (AMD EPYC, Intel Xeon).", "HSE06-D3(BJ) single point, with a search for lower electronic states, 2 runs (111 to 123 atoms): 231 to 598 s each on 16 vCPUs (Intel Xeon).", "ωB97M-V single point, with a search for lower electronic states, 2 runs (111 to 123 atoms): 1,289 to 1,704 s each on 16 vCPUs (Intel Xeon).", "rev-vdW-DF2 single point of a molecule in the DFT code, with a search for lower electronic states, 2 runs (2 to 14 atoms): 10 to 23 s each on 8 vCPUs (AMD EPYC).", "optB88-vdW single point of a molecule in the DFT code, with a search for lower electronic states, 2 runs (2 to 14 atoms): 10 to 21 s each on 8 vCPUs (AMD EPYC).", "HSE06-D3(BJ) single point of a molecule in the DFT code, with a search for lower electronic states, 2 runs (2 to 14 atoms): 9 to 28 s each on 8 vCPUs (AMD EPYC).", "ωB97M-V single point of a molecule in the DFT code, with a search for lower electronic states, 2 runs (2 to 14 atoms): 25 to 64 s each on 8 vCPUs (AMD EPYC).", "rev-vdW-DF2 single points on 4 structures in the DFT code, with a search for lower electronic states (125 atoms): 372 s on 16 vCPUs (Intel Xeon).", "optB88-vdW single points on 4 structures in the DFT code, with a search for lower electronic states (125 atoms): 319 s on 16 vCPUs (Intel Xeon).", "HSE06-D3(BJ) single points on 4 structures in the DFT code, with a search for lower electronic states (125 atoms): 1,047 s on 16 vCPUs (AMD EPYC).", "ωB97M-V single points on 4 structures in the DFT code, with a search for lower electronic states (125 atoms): 5,670 s on 16 vCPUs (Intel Xeon).", "r²SCAN+rVV10 force constants by finite differences in the DFT code, 9 runs (111 to 125 atoms): 299 to 2,176 s each on 16 vCPUs (AMD EPYC, Intel Xeon).", "r²SCAN+rVV10 force constants by finite differences in the DFT code, 2 runs (2 to 14 atoms): 25 to 336 s each on 8 vCPUs (AMD EPYC)."]}